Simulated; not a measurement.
{"formula": "ScNi2B2", "space_group": "C2/c", "property": "optical response and colour of a metal", "method": {"name": "r²SCAN", "program": "dft", "known_error": "In our tests on 21 metals, its reflectance near 633 nm missed the measured one by 4 percentage points in the median, but by 19 to 28 in copper, TiN and AuAl₂, and in an earlier test by 38 in VN."}, "notes": ["The spectrum is that of independent particles, without local fields or spin–orbit coupling. The free electrons' damping isn't calculated, but taken as 0.1 eV. The transitions between bands are smeared by 0.1 eV, and their lifetimes, which would smooth peaks and dips, are left out.", "A reflectance is a flat surface's at normal incidence, and the colour is that of its mirror reflection in daylight. They and ε are means over polarisations. The film is free-standing and has that mean ε, and the sunlight is AM1.5G. The sphere is far smaller than the wavelength, and a value for a range is a mean over photon energy.", "The lowest plasmon is taken as the first energy at which ε₁ rises through zero with an ε₂ under 2, or under 5 if that zero is sharp. The strongest peak of energy loss can lie far higher. Over 8 eV ε₁ often grazes zero, so the plasmon can be many eV wide, and another zero could have counted. Its energy hasn't been tested against measurement."], "caution": "The crystal's structure or ground state is in some doubt; see the notes after the results.", "values": {"unscreened_plasma_energy_of_free_electrons_eV": 3.37, "least_unscreened_plasma_energy_over_polarisations_eV": 2.73, "polarisation_of_plasmon_and_onset": "in the direction in which the crystal conducts best", "lowest_plasmon_eV": 9.82, "interband_onset_eV": null, "reflectance_percent": {"450 nm": 44, "550 nm": 49, "633 nm": 51, "650 nm": 51}, "permittivity_at_633_nm": {"ε1": 0.71, "ε2": 18}, "interband_ε2": {"0.5 eV": 48, "0.75 eV": 35, "1 eV": 31, "1.25 eV": 24, "1.5 eV": 20, "2 eV": 17, "3 eV": 13, "5 eV": 7.5}, "colour_CIELAB": {"L*": 75, "a*": 1, "b*": 5, "C*": 5}, "sunlight_absorbed_by_an_opaque_piece_percent": 46, "daylight_through_a_10_nm_film_percent": 29, "width_of_hyperbolic_range_eV": 0.0, "absorption_of_a_small_sphere_in_water_um2_per_um3": {"400 to 700 nm": 17, "700 to 1350 nm": 6.3}, "mean_interband_ε2_from_800_to_2500_nm": 29}, "structure": {"cell": {"a": 8.219, "b": 4.852, "c": 6.836, "beta": 126.27}, "sites": [["Sc", "4e", 0, 0.1324, 0.25], ["Ni", "8f", 0.179, 0.3461, 0.7978], ["B", "8f", 0.1, 0.4189, 0.0177]], "relaxed_in": "r²SCAN", "starting_structure": "a guess, made by putting other elements into another crystal's structure, and relaxing or resizing it with learned potentials"}, "ground_state": {"method": "r²SCAN", "program": "dft", "energy_above_hull_meV_per_atom": 50, "magnetic_order": "none"}, "notes_on_the_results": {"notes": ["The free electrons' plasma energy is 3.37 eV (3.8 along b, 3.5 at 24° from a and 2.7 at 13° from c). The plasmon is given for light polarised in the direction in which the crystal conducts best. That polarisation's ε₁ first rises through zero at 2.04 eV, but with an ε₂ of 13 that is too damped to count as a plasmon. The lowest zero that is sharp, or has little loss, is the plasmon at 9.82 eV.", "For light polarised in the direction in which the crystal conducts best, the ε₂ of the transitions between bands is already over 1 at 0.3 eV, the lowest energy that is looked at, so no onset is given. A clear window, in which it stays under 1 just above the plasmon, is looked for only where the plasmon lies under 5 eV.", "At 633 nm, by axis, ε is −2.9 + 20i at 22° from a, −0.60 + 14i along b and 5.6 + 20i at 15° from c. Depending on the polarisation, the reflectance runs from 48 to 56%, a contrast of 8 points.", "The absorption of a small sphere of it in water has no strong, clear peak between 0.5 and 5 eV, but rises to 58 μm² per μm³ by 5 eV. The sphere's plasmon needs ε₁ near −3.5 and a small ε₂.", "From 3.59 eV to 6.10 eV, ε₁ is negative for one polarisation and positive for another, and that is the widest of several such stretches. But to count as hyperbolic it has to be larger in size than ε₂ in both, and no such range is 0.05 eV wide. Within that stretch it comes nearest at 3.92 eV, where ε is −2.1 + 9.9i perpendicular to the ab plane and 2.1 + 8.6i along b.", "The remaining notes are on the crystal's structure and ground state.", "Another structure of this formula, one from Alexandria in space group I4/mmm, lies 33 meV per atom below the crystal."]}, "run_times": {"this_property": ["r²SCAN single point with independent-particle optics (10 atoms, 567 k-points, 122 bands, k·p interpolation between the k-points): 77 s on 16 vCPUs (Intel Xeon)."]}}